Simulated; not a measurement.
{"formula": "In2Ge2O7", "space_group": "Fd-3m", "property": "surface energy and band edges", "of": {"face": "(1 1 0)", "termination": "half a plane of O, with half a plane of InGe at 0.32 Å, half a plane of O at 0.64 Å and InGeO3 at 2.04 Å beneath it as cut"}, "method": {"name": "r²SCAN on a slab, with HSE06 for the band edges that are marked so", "program": "dft", "known_error": "In our tests on ten faces, ionisation energies were on average 0.4 eV off in HSE06 and 0.8 in r²SCAN, and up to 1.1 and 1.7 too low (MgO), and seven faces' affinities 0.3 and 0.4 eV off on average, and up to 0.9 and 1.2; the surface energy is untested."}, "notes": ["The band edges are the crystal's own, and leave out the face's states in the gap.", "The cut isn't flat, but goes round some atoms.", "The cut breaks 11.9 In–O (2.11 to 2.40 Å) and 8.9 Ge–O (1.88 Å) bonds per nm², for the two new faces together.", "The slab is bare and stoichiometric. A learned potential (PET-OMat) chose its cut and starting positions, from which r²SCAN relaxed it, with its middle held. A reconstruction may have been missed.", "The remaining notes are on the crystal's structure and ground state.", "The gap of an oxide of Zn, Cd, In or tetravalent Sn in r²SCAN is often half the real one."], "values": {"surface_energy_J_per_m2": 1.27, "ionisation_energy_eV": 7.15, "electron_affinity_eV": 5.08, "ionisation_energy_hse06_eV": 7.87, "electron_affinity_hse06_eV": 4.78, "gap_at_face_eV": 1.73, "filled_surface_states_above_valence_top_eV": 0.33, "tensile_surface_stress_averaged_over_directions_N_per_m": 3.4, "outer_atoms_move_out_from_slab_middle_A": {"O": -0.08}}, "structure": {"origin_choice": 2, "cell": {"a": 9.738}, "sites": [["In", "16c", 0, 0, 0], ["Ge", "16d", 0.5, 0.5, 0.5], ["O", "8a", 0.125, 0.125, 0.125], ["O", "48f", 0.4214, 0.125, 0.125]], "relaxed_in": "r²SCAN", "starting_structure": "a calculated one from the Materials Project", "slab": {"atoms": 110, "thickness_A": 17.2, "surface_cell": {"a": 6.89, "b": 9.74, "gamma": 90.0}}}, "ground_state": {"method": "r²SCAN", "program": "dft", "energy_above_hull_meV_per_atom": 0, "magnetic_order": "none"}, "run_times": {"this_property": ["The learned potential PET-OMat, first guess at the structure, which DFT may not use (22 atoms): 11 s on 4 vCPUs (AMD EPYC).", "The learned potential PET-OMat, screening and relaxations of candidate slabs, 6 runs: from 12 s (at most 128 atoms) to 8.0 min (at most 200 atoms, 2 faces) on 16 vCPUs, summing to 25 min.", "r²SCAN relaxation in a fixed cell, 5 runs (cell with vacuum): from 44 s (66 atoms, 6 k-points, 6 steps) to 13 min (176 atoms, 18 k-points, 7 steps) on 16 vCPUs, summing to 23 min.", "r²SCAN single point, 17 runs: from 8 s (22 atoms, 78 k-points) to 15 min (198 atoms, 32 k-points, cell with vacuum) on 16 vCPUs, summing to 68 min.", "r²SCAN single point, 4 runs: from 12 s (22 atoms, 45 k-points) to 55 s (66 atoms, 4 k-points, cell with vacuum) on 4 vCPUs, summing to 2.3 min.", "r²SCAN single point with band energies, 2 runs (cell with vacuum): 97 s (110 atoms, 9 k-points, bands at 14 k-points) and 17 min (176 atoms, 32 k-points, bands at 15 k-points) on 16 vCPUs (AMD EPYC).", "r²SCAN single point with band energies, 2 runs (22 atoms, bands at 1 k-point): 6 s (3×3×3 k-mesh) and 9 s (4×4×4 k-mesh) on 4 vCPUs (AMD EPYC).", "HSE06 single point with band energies (22 atoms, 4×4×4 k-mesh, bands at 1 k-point): 55 s on 16 vCPUs (Intel Xeon).", "HSE06 single point (66 atoms, 4 k-points, cell with vacuum): 12 min on 16 vCPUs (AMD EPYC).", "HSE06 single point, unfinished (110 atoms, 9 k-points, cell with vacuum): 5.0 h on 32 vCPUs (AMD EPYC).", "Together these used 199 vCPU-hours.", "These runs were for 5 cuts of its faces together."]}}